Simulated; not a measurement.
{"material": "amorphous Al₅₈Si₂₅Ti₁₁La₆ oxide", "nominal_atomic_percent": {"Al": 21.64, "La": 2.24, "O": 62.69, "Si": 9.33, "Ti": 4.1}, "how_its_cells_were_made": "The learned potential PET-MAD-S 1.6 cooled 6 melts of about 100 atoms (starting temperature 3800 to 4200 K) at 84 to 93 K/ps, with its pressure corrected to DFT's, to 45% of their starting temperature, and then to 300 K in a few ps. VASP, in r²SCAN+rVV10 without spin, then relaxed each glass's atoms and volume at 0 K. Springs kept the hot anions from pairing. So fast a quench leaves more disorder than a real glass has, and the composition may really crystallise or unmix.", "cells": 6, "density": {"method": "The volume that VASP's r²SCAN+rVV10 gave after the learned potential's quench.", "known_error": "It was 4% from the measured density (root mean square) in 45 oxide glasses and dense films.", "g_per_cm3": 3.27}, "thermal_conductivity": {"method": "Calculated by the harmonic theory of Allen and Feldman, in r²SCAN+rVV10 without spin, by our plane-wave PAW DFT code. That relaxed each cell's atoms again at its volume, to 0.003 eV/Å, and found its force constants by perturbation theory, at 500 eV and Γ. They were interpolated to 4×4×4 wavevectors, with the long-ranged forces of the Born charges. A mode's diffusivity sums its couplings to the others by the heat flux, and we gave that sum's delta function a Gaussian's standard deviation of 1.4 to 1.5 meV, which is four spacings of the lower half of the modes. The modes have Bose–Einstein statistics, and the structure is frozen at every temperature. Anharmonicity, the long free paths of sound waves, any electrons' heat and a film's interfaces are left out.", "known_error": "It usually reads low, and it failed its check on films. For about 55 bulk oxide glasses at room temperature, it gave a median 0.8 of the measured value, and 0.65 to 1.1 for eight in ten. About a quarter of those were measured as diffusivities, which we multiplied by our own heat capacities. For 19 oxide and nitride films the median was 0.8 too, but that range was 0.5 to 1.6, and it predicted the changes between one laboratory's films no better than assuming none. In–Zn and In–Ga–Zn oxides read 0.45 to 0.75, and no oxide of Hf or Zr could be checked. Other temperatures are nearly unchecked, and the cold values can be much lower still, as Si₃N₄'s was at 100 K.", "numerical_tests": "In tests on three to fourteen oxide cells each, other k-points, a higher cutoff or HSE06 moved the value at 300 K by under 2%. Twice the atoms moved Al₂O₃'s by 2%, and SiO₂'s by −1 ± 8%. VASP's force constants, with our own sum, agreed within 3% in two cells.", "cautions": ["Some of these results are doubtful; see the notes after them."], "at_300_k_w_per_m_k": 1.1, "its_standard_error_over_the_cells": 0.02, "by_cell_at_300_k_w_per_m_k": {"1": 1.17, "2": 1.07, "3": 1.07, "4": 1.1, "5": 1.1, "6": 1.09}, "thermal_diffusivity_at_300_k_mm2_per_s": 0.489, "by_temperature_w_per_m_k": {"100 K": 0.466, "150 K": 0.701, "200 K": 0.877, "250 K": 1.01, "300 K": 1.1, "400 K": 1.22, "500 K": 1.3, "600 K": 1.34}, "notes_on_the_results": {"cautions": ["In cell 5, some interpolated modes away from Γ are imaginary, and are left out."]}}, "minimum_thermal_conductivity": {"method": "Cahill and Pohl's formula, for comparison, with the speeds of sound from Voigt's averages of VASP's r²SCAN+rVV10 elastic constants. For those a learned potential proposed how the ions follow a strain.", "known_error": "For about 75 oxides and nitrides, the value at 300 K was a median 1.0 times the measured one, and 0.7 to 1.6 for eight in ten. Such cells' Young's moduli average about a fifth under the measured ones, so the speeds are probably a tenth low.", "longitudinal_and_transverse_speeds_km_per_s": [6.8, 3.68], "at_300_k_w_per_m_k": 1.2, "at_high_temperature_w_per_m_k": 1.5}, "thermodynamics": {"method": "Our harmonic sums over the same r²SCAN+rVV10 modes of our DFT code, at constant volume.", "known_error": "They weren't checked against measurements. They leave out anharmonicity, expansion, the glass transition and the configurational entropy.", "heat_capacity_j_per_g_k": {"100 K": 0.225, "150 K": 0.373, "200 K": 0.5, "250 K": 0.604, "300 K": 0.687, "400 K": 0.805, "500 K": 0.879, "600 K": 0.926}, "vibrational_entropy_at_300_k_j_per_k_and_mole_of_atoms": 14.5, "zero_point_energy_mev_per_atom": 90.8}, "vibrations": {"method": "Our sums over the same harmonic r²SCAN+rVV10 modes and Allen–Feldman diffusivities of our DFT code, with the cells pooled. A participation ratio is 1 where all atoms share a mode's energy equally.", "known_error": "They weren't checked against measurements. In four cells of various glasses, VASP's wavenumbers agreed within about 5 cm⁻¹ (root mean square). So small a cell describes the lowest band poorly, and overstates a localised mode's participation ratio.", "columns": ["per cent of the modes", "their mean diffusivity in mm²/s", "per cent of the conductivity at 300 K", "their mean participation ratio at Γ", "per cent of the infrared intensity at Γ, by the Born charges of every cell"], "by_wavenumber_per_cm": {"0 to 100": [4.3, 0.859, 11.6, 0.2, 0.7], "100 to 200": [12.2, 0.637, 23.5, 0.44, 2.0], "200 to 300": [14.2, 0.566, 22.6, 0.48, 4.2], "300 to 400": [14.0, 0.479, 16.9, 0.47, 9.7], "400 to 500": [11.8, 0.399, 10.3, 0.45, 11.9], "500 to 600": [10.3, 0.345, 6.5, 0.39, 12.7], "600 to 700": [9.2, 0.31, 4.3, 0.33, 13.8], "700 to 800": [7.1, 0.251, 2.1, 0.26, 12.1], "800 to 900": [6.1, 0.191, 1.1, 0.17, 12.1], "900 to 1000": [5.7, 0.188, 0.8, 0.13, 10.3], "1000 to 1100": [3.4, 0.174, 0.3, 0.09, 6.2], "1100 to 1200": [1.6, 0.115, 0.1, 0.04, 4.1], "1200 to 1300": [0.1, 0.029, 0.0, 0.02, 0.1]}}, "dielectric_response": {"method": "Perturbation theory in r²SCAN+rVV10 by our DFT code, on a shifted 2×2×2 mesh, with the ions' part from the harmonic modes at Γ. One soft mode can dominate that part in a cell, so these are medians over every cell.", "known_error": "These weren't themselves checked against measurements. In 356 oxide cells both constants were a median 2% above those of a method in VASP, whose static constant erred by about 25% against measured oxides. That one was 1.6 to 1.8 times too high for five of nine films with much La or Zr, and only 0.4 to 0.6 of the four highest measured constants, those of Nb₂O₅, SrTa₂O₆, LaLuO₃ and a bismuth borate.", "electronic_dielectric_constant": 2.96, "static_dielectric_constant": 10.2, "mean_born_charges_e": {"Al": 2.84, "La": 4.03, "O": -1.88, "Si": 3.28, "Ti": 3.97}}, "run_times": ["r²SCAN+rVV10 relaxation, perturbation theory with a field and Allen–Feldman sums in our DFT code, 6 runs (99 to 102 atoms): 380 to 467 s each on 16 vCPUs (AMD EPYC)."]}